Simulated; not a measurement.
{"formula": "MgRh2P", "space_group": "Cmcm", "property": "plasma frequency and Fermi velocity", "method": {"name": "r²SCAN", "program": "The DFT code and BoltzTraP2 26.3.1", "known_error": "In our tests on 28 metals, its plasma frequencies missed the measured ones by 13% in the median and were mostly too high, most of all in the magnets Fe and FeSn, at 1.7 and 2.6 times the measured."}, "notes": ["BoltzTraP2 interpolated the bands from 308 irreducible k-points. The sums over the Fermi surface are at 300 K, without spin–orbit coupling. The plasma frequency is Drude's, unscreened. All electrons are taken to have one mean free path λ, which isn't calculated. Correlations that make electrons heavier are left out."], "caution": "The crystal's structure or ground state is in some doubt; see the notes after the results.", "values": {"plasma_frequency_eV": 4.01, "rms_fermi_velocity_1e5_m_per_s": 4.78, "resistivity_times_mean_free_path_1e-16_ohm_m2": 16.1, "lowest_plasma_frequency_eV": 2.99, "highest_plasma_frequency_eV": 4.75, "resistivity_times_mean_free_path_along_best_axis_1e-16_ohm_m2": 11.7, "resistivity_times_mean_free_path_along_worst_axis_1e-16_ohm_m2": 30.0}, "structure": {"cell": {"a": 3.069, "b": 10.698, "c": 6.929}, "sites": [["Mg", "4c", 0, 0.0262, 0.25], ["Rh", "8f", 0, 0.3583, 0.0415], ["P", "4c", 0, 0.7586, 0.25]], "relaxed_in": "r²SCAN", "starting_structure": "a calculated one from the Alexandria database"}, "ground_state": {"method": "r²SCAN", "program": "dft", "energy_above_hull_meV_per_atom": 43, "magnetic_order": "none"}, "notes_on_the_results": {"notes": ["The plasma frequency is 4.75 eV along c, 4.10 along a and 2.99 along b, with a root mean square of 4.01. On their own k-mesh, these sums have 0.38 states per eV and atom at the Fermi level.", "The resistivity times λ is 11.7 × 10⁻¹⁶ Ω m² along c, 14.8 along a and 30.0 along b, with a harmonic mean of 16.1.", "The remaining notes are on the crystal's structure and ground state.", "The crystal lies 43 meV per atom above another structure of this formula, one from OQMD in space group Pnma."]}, "run_times": {"this_property": ["r²SCAN single point with band energies (8 atoms, 432 k-points, bands at 144 k-points): 15 s on 4 vCPUs (AMD EPYC).", "r²SCAN single point with band energies, 2 runs (8 atoms, 432 k-points): 6 s (bands at 308 k-points) and 11 s (bands at 320 k-points) on 16 vCPUs (AMD EPYC).", "BoltzTraP2, band interpolation and Boltzmann transport, 2 runs (8 atoms, 6 bands): 6 s (308 irreducible k-points) and 7 s (144 irreducible k-points) on 4 vCPUs (AMD EPYC).", "Together these used 6.4 vCPU-minutes."]}}